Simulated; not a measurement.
{"formula": "Rb2LiHgCl5", "space_group": "Cmc2_1", "property": "relaxed structure and formation energy", "method": {"name": "r²SCAN+rVV10", "program": "dft"}, "notes": ["A learned potential took the relaxation's first steps, and DFT finished it. No distortion of lower symmetry was looked for, except any that an order of spins or orbitals brings, so the crystal may be unstable against one.", "The values with spin–orbit coupling rest on a further run, with no atom moved. All the others leave it out.", "The hull is built from a list of measured and predicted phases of these elements, in the same method. Most of those were relaxed by a learned potential and then loosely by DFT, which in a few left the potential's cell as it was.", "A label such as Rb1 counts that element's sites, in the structure's order.", "The formation energy is relative to bcc Rb, bcc Li, solid Hg and Cl₂ molecules.", "Our list of phases has no other structure of this formula, so none was compared.", "The gap of a halide in r²SCAN+rVV10 is typically 25 to 35% too narrow, by our tests."], "values": {"formation_energy_eV_per_atom": -1.784, "energy_above_hull_meV_per_atom": 20, "cohesive_energy_eV_per_atom": 2.96, "band_gap_eV": 3.01, "gap_is_direct": false, "least_direct_gap_eV": 3.05, "density_g_per_cm3": 3.71, "volume_Å3_per_atom": 27.62, "magnetic_order": "none", "formation_energy_with_spin_orbit_eV_per_atom": -1.78, "band_gap_with_spin_orbit_eV": 2.97, "least_direct_gap_with_spin_orbit_eV": 3.02, "dimensions_of_bonding": 3, "is_polar": true, "nearest_neighbours_Å": {"Li–Cl": 2.27, "Hg–Cl": 2.5, "Rb–Cl": 3.17}, "neighbours": {"Rb1": "8 Cl at 3.20 to 3.85 Å [1 more Cl at 4.43 Å]", "Rb2": "8 Cl at 3.17 to 3.76 Å", "Li": "4 Cl (1 at 2.27, 2 at 2.42 and 1 at 2.43 Å) [LiCl₄, with angles of 99, 101, 114 and 122°]", "Hg": "6 Cl at 2.50 to 2.86 Å [HgCl₆ octahedron, uneven bonds, angles 82 to 100°]", "Cl1": "2 Li at 2.42 Å, 1 Hg at 2.59 Å and 2 Rb at 3.76 and 3.85 Å", "Cl2": "2 Hg at 2.76 Å (100° apart) and 3 Rb at 3.26 Å", "Cl3": "1 Li at 2.43 Å, 2 Hg at 2.86 Å and 3 Rb (1 at 3.37 and 2 at 3.47 Å)", "Cl4": "1 Hg at 2.50 Å and 4 Rb (2 at 3.31 and 2 at 3.32 Å)", "Cl5": "1 Li at 2.27 Å and 4 Rb (2 at 3.17 and 2 at 3.20 Å)"}, "shortest_distances_of_other_pairs_Å": {"Li–Hg": 3.51, "Rb–Li": 3.92}, "lowest_mixture_of_other_formulas": [{"formula": "Rb4HgCl6", "space_group": "R-3c", "share_of_atoms": 0.407, "formation_energy_eV_per_atom": -1.927, "structure_is_by_analogy": true}, {"formula": "RbHgCl3", "space_group": "Pnma", "share_of_atoms": 0.37, "formation_energy_eV_per_atom": -1.474, "structure_is_by_analogy": true}, {"formula": "LiCl", "space_group": "Fm-3m", "share_of_atoms": 0.222, "formation_energy_eV_per_atom": -2.126, "structure_is_from": "the Materials Project"}], "energy_above_that_mixture_meV_per_atom": 20}, "structure": {"cell": {"a": 4.24, "b": 18.206, "c": 12.884}, "sites": [["Rb", "4a", 0, 0.1108, 0], ["Rb", "4a", 0, 0.1296, 0.3833], ["Li", "4a", 0, 0.4337, 0.2518], ["Hg", "4a", 0, 0.2096, 0.6727], ["Cl", "4a", 0, 0.0675, 0.6613], ["Cl", "4a", 0, 0.2878, 0.0359], ["Cl", "4a", 0, 0.309, 0.319], ["Cl", "4a", 0, 0.3465, 0.6892], ["Cl", "4a", 0, 0.5004, 0.401]], "relaxed_in": "r²SCAN+rVV10", "before_relaxation": {"source": "a calculated one from the Alexandria database", "space_group": "Cmc2_1", "cell": {"a": 4.34, "b": 18.605, "c": 13.613}, "sites": [["Rb", "4a", 0, 0.1154, 0], ["Rb", "4a", 0, 0.1267, 0.3867], ["Li", "4a", 0, 0.427, 0.2657], ["Hg", "4a", 0, 0.2106, 0.6763], ["Cl", "4a", 0, 0.0727, 0.6793], ["Cl", "4a", 0, 0.2913, 0.0437], ["Cl", "4a", 0, 0.3043, 0.3221], ["Cl", "4a", 0, 0.3448, 0.6902], ["Cl", "4a", 0, 0.4969, 0.4051]]}}, "notes_on_the_results": {"notes": ["Through its 4 Cl, Li shares edges with 2 Hg, and corners with 2 Li (Li–Cl–Li 122°). Through its 6 Cl, Hg shares edges with 2 Li and 2 Hg. That count leaves out Rb.", "No moments survive from a start with parallel spins.", "The band gap is indirect, from a point near k = (0.34, 0.92, 0.06) to Γ. The least direct gap lies at Γ. Here k is in the reciprocal axes of the conventional cell."], "on_the_method": {"known_error": "On compounds with a large volume per atom in our tests, it missed measured formation enthalpies by 0.06 eV per atom and volumes by 1.7% on average. Its competing phases and elements may have used any of our builds. Put on one zero, their energies agreed within 0.13 meV per atom in nine of ten, but about one magnetic run in fifty ended in another state."}}, "run_times": {"relaxation_and_ground_state": ["The learned potential PET-MAD, first guess at the structure, which DFT may not use (18 atoms): 12 s on 4 vCPUs (AMD EPYC).", "r²SCAN+rVV10 single point, 2 runs (18 atoms, 20 k-points): 28 s and 41 s (spin-polarised) on 4 vCPUs (Intel Xeon).", "r²SCAN+rVV10 single point (18 atoms, 80 k-points): 17 s on 16 vCPUs (Intel Xeon).", "r²SCAN+rVV10 relaxation (18 atoms, 20 k-points, 7 steps): 8 s on 16 vCPUs (AMD EPYC).", "r²SCAN+rVV10 single point with band energies (18 atoms, 20 k-points, bands at 48 k-points): 21 s on 16 vCPUs (Intel Xeon).", "r²SCAN+rVV10 single point with band energies, 2 runs (18 atoms, 20 k-points, bands at 10 k-points): 25 to 32 s each on 4 vCPUs (Intel Xeon).", "r²SCAN+rVV10+SOC single point with band energies (18 atoms, 20 k-points, bands at 11 k-points): 44 s on 16 vCPUs (Intel Xeon).", "Together these used 33 vCPU-minutes."]}}